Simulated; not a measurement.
{"formula": "Ag2InGaO4", "space_group": "P-3m1", "property": "point defect", "of": {"defect": "interstitial H"}, "method": {"name": "HSE06 supercell at one k-point, with the atoms held where r²SCAN left them after a search in PBEsol, and corrected for its size", "program": "VASP 6.6.1, with our DFT code for the band gap and the permittivities, and pydefect 0.10.1 for the correction", "known_error": "Hydrogen's levels were 0.09 eV from measured ones on average in eight semiconductors."}, "notes": ["Charges from +1 to −1 were calculated, in a supercell of 96 atoms whose images lie 10.8 Å apart. There, at one mean-value k-point, away from Γ, VASP relaxed 14 defect structures with PBEsol, and then, with r²SCAN, the best at each charge that the defect held. A relaxation stops, often at its first step in the second functional, once it is predicted to gain under 4 meV more in the first or 8 meV in the second, and that gain is counted. One that runs out of steps may have up to 50 meV left. The size correction (after Kumagai and Oba) uses a static permittivity of 7.8 to 11.2 by axis.", "Only its likeliest places were calculated, so a lower one may have been missed. Only the nearest neighbours are listed, so longer bonds may be left out.", "A shallow level's depth isn't the hybrid's own, since the model takes its mass and permittivity from the study in r²SCAN.", "The remaining notes are on the crystal's structure and ground state.", "r²SCAN puts Cu's and Ag's filled d levels too high, so such a compound's gap is typically 0.8 to 1.5 eV too narrow, and can close."], "caution": "Some of these results are doubtful; see the notes after them.", "structure": {"cell": {"a": 3.129, "c": 12.581}, "sites": [["Ag", "2d", "1/3", "2/3", 0.2575], ["In", "1a", 0, 0, 0], ["Ga", "1b", 0, 0, 0.5], ["O", "2d", "1/3", "2/3", 0.0915], ["O", "2d", "1/3", "2/3", 0.4242]], "relaxed_in": "r²SCAN", "starting_structure": "a calculated one from the Open Quantum Materials Database"}, "values": {"host_band_gap_eV": 1.75, "stable_charges": [1, 0], "transition_levels": [{"charges": "+1/0", "above_valence_band_eV": 1.7, "below_conduction_band_eV": 0.05, "kind": "shallow donor"}]}, "ground_state": {"method": "r²SCAN", "program": "our DFT code", "energy_above_hull_meV_per_atom": 49, "magnetic_order": "none"}, "notes_on_the_results": {"notes": ["VASP then ran HSE06 on two of the defect's structures and on the perfect cell, with the atoms held. Those are the states that were stable in r²SCAN or might become so, and the hybrid hasn't tested any other charge. The valence-band top is the perfect cell's highest level, moved by r²SCAN's step from its k-point to the true top, and the gap of 1.8 eV is HSE06's by our DFT code.", "As the Fermi level rises through the gap, the defect's charge goes from +1 to 0. (+1/0) is shallow: no deeper state of its electron was found, and a hydrogen-like model with a calculated band mass of 0.33 free-electron masses binds it by roughly 0.046 eV. No negative state was found to be stable in the gap.", "Counting from the valence-band top, the study from r²SCAN's energies, in the same gap, has (+1/0) shallow, about 0.046 eV from the conduction-band bottom by a hydrogen-like model.", "At a charge of +1, it has 1 O at 0.98 Å.", "In HSE06 some of the charge is in a band at a charge of 0, so that state is left out.", "These further numbers aren't settled. A state at a charge of 0 isn't counted, since some of the charge is in a band. If it is counted, then by HSE06's own states, at +1 and 0, (+1/0) lies 0.28 eV inside the conduction band. The energy of so spread an electron depends on the cell. At its one k-point, the perfect crystal's lowest empty level lies 0.56 eV above the conduction-band bottom, and the electron gains up to 0.10 eV by exchange with itself."]}, "run_times": {"this_property": ["Our DFT code, r²SCAN single point (8 atoms, 144 k-points): 5 s on 4 vCPUs (Intel Xeon 6975P-C).", "Our DFT code, HSE06 single point with band energies (8 atoms, 225 k-points, bands at 2 k-points): 49 s on 16 vCPUs (AMD EPYC).", "Our DFT code, r²SCAN single point with band energies (8 atoms, 225 k-points, bands at 4 k-points): 5 s on 4 vCPUs (Intel Xeon).", "Our DFT code, r²SCAN DFPT Γ-point phonons, permittivity and Born charges with their ground state (8 atoms, 225 k-points, further k-points of its own for the field's response): 2.6 min on 4 vCPUs (Intel Xeon Platinum 8488C).", "pydefect, finite-size charge corrections, 16 runs: 2 to 3 s each on 4 vCPUs, summing to 44 s.", "Its runs, timed or not, include those on the perfect crystal, and the semilocal search for the defect's structures."]}}